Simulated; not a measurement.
{"formula": "La2Rh4Sb3As", "space_group": "P-4m2", "property": "electric field gradients and quadrupole couplings", "method": {"name": "r²SCAN", "program": "dft", "known_error": "In our tests on 74 crystals, none a known magnet or with a U, 83 quadrupole couplings lay typically 10% from the measured ones, but small ones can be far off, and in four salts with nearly degenerate d orbitals Fe's Mössbauer splittings were mostly 1.6 to 3 times too large."}, "notes": ["The gradients are for atoms at rest. Vzz is the tensor's principal value of largest size. A coupling is the size of eQVzz/h, for the isotope's tabulated quadrupole moment Q (Stone, IAEA, INDC(NDS)-0833, 2021). A site's number counts its element's sites in the structure's order.", "Spin–orbit coupling is left out, which can move the gradients at and beside Sb. In our tests it moved some heavy elements' by next to nothing, and Bi's in Bi₂Se₃ by over half.", "The gradients are those of the magnetic state, whose order, uneven filling of the orbitals or slight distortion can give a site a gradient or an asymmetry that the structure's symmetry forbids. Where it makes a site's atoms differ, the largest is given. An NQR line leaves out the hyperfine field of that order, which would split it.", "The remaining notes are on the crystal's structure and ground state.", "The magnetic orders were compared without spin–orbit coupling, which is strong on Rh, and can change which is lowest."], "caution": "The crystal's structure or ground state is in some doubt; see the notes after the results.", "structure": {"cell": {"a": 4.523, "c": 10.303}, "sites": [["La", "2g", 0, 0.5, 0.2572], ["Rh", "1a", 0, 0, 0], ["Rh", "1b", 0.5, 0.5, 0], ["Rh", "2g", 0, 0.5, 0.6132], ["Sb", "1c", 0.5, 0.5, 0.5], ["Sb", "2g", 0, 0.5, 0.8657], ["As", "1d", 0, 0, 0.5]], "relaxed_in": "r²SCAN", "starting_structure": "a calculated one from the Alexandria database"}, "values": {"sites": {"La": {"Vzz_1e21_V_per_m2": -1.31, "asymmetry": 0.33, "isotope": "139La", "quadrupole_coupling_size_MHz": 6.52, "highest_NQR_line_MHz": 1.38}, "Rh1": {"Vzz_1e21_V_per_m2": -4.8, "asymmetry": 0.0}, "Rh2": {"Vzz_1e21_V_per_m2": -4.97, "asymmetry": 0.0}, "Rh3": {"Vzz_1e21_V_per_m2": 3.46, "asymmetry": 0.69}, "Sb1": {"Vzz_1e21_V_per_m2": -13.8, "asymmetry": 0.0, "isotope": "121Sb", "quadrupole_coupling_size_MHz": 181, "highest_NQR_line_MHz": 54.3}, "Sb2": {"Vzz_1e21_V_per_m2": -1.93, "asymmetry": 0.21, "isotope": "121Sb", "quadrupole_coupling_size_MHz": 25.3, "highest_NQR_line_MHz": 7.52}, "As": {"Vzz_1e21_V_per_m2": -8.76, "asymmetry": 0.0, "Vzz_axis": "along c", "isotope": "75As", "quadrupole_coupling_size_MHz": 65.8, "highest_NQR_line_MHz": 32.9}}}, "ground_state": {"method": "r²SCAN", "program": "dft", "energy_above_hull_meV_per_atom": 25, "magnetic_order": "antiferromagnetic", "kind_of_order_is_decided_in_this_method": false}, "notes_on_the_results": {"notes": ["By Löwdin's projections, As's p orbital along the axis of Vzz holds 1.28 electrons, and the two across it 1.12 each on average. These counts move charge from anions to cations, so they compare only between sites with like neighbours, and to about 0.03 electron. In our tests an imbalance of under 0.2 electron followed the gradient poorly.", "At La, Rh1, Rh2, Rh3, Sb1 and Sb2, a coarser mesh of k-points may change the gradient by up to a quarter, or by 0.04 × 10²¹ V/m² where it is small.", "The remaining notes are on the crystal's structure and ground state.", "The magnetic order is undecided, since the lowest states are too close to rank with confidence. DFT often gives a metal weak moments that the real one lacks, so this one's may not be real."]}, "run_times": {"this_property": ["r²SCAN single point with electric field gradients, 2 runs (20 atoms, spin-polarised): 59 s (256 k-points) and 1.8 min (484 k-points) on 16 vCPUs (AMD EPYC).", "r²SCAN single point (20 atoms, 256 k-points, spin-polarised): 94 s on 16 vCPUs (AMD EPYC).", "Together these used 69 vCPU-minutes."]}}